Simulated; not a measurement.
{"formula": "Sr2CaSn8", "space_group": "C2/m", "property": "Bader charges", "method": {"name": "r²SCAN, with Bader's analysis of the density", "program": "our DFT code", "known_error": "In our tests on over 100 crystals, our DFT code's and VASP's mean charges of an element differed by 0.01 e in the median, and by about 0.3 e at most, in perchlorates, where our DFT code's match a calculation with all the electrons."}, "notes": ["Sites are numbered by element in the order of the structure's list, and are given only where an element's atoms differ by 0.05 e or more.", "A Bader charge is not an oxidation state: in a salt it's usually smaller, and in an alloy it also counts how the atoms share the space.", "Our own script averages the atoms' charges, and gives any maximum of the density on a bond between two like atoms of a non-metal or metalloid to those atoms.", "Electrons between the atoms, as in an electride, count as an atom's unless the density has a maximum there.", "The values leave out spin–orbit coupling.", "The remaining notes are on the crystal's structure and ground state.", "r²SCAN puts grey tin, the reference for Sn, about 0.1 eV per atom too far below white tin, the metal (against the real difference in Mehl et al., arXiv:2010.07168). So a metal's formation energy can be about 0.1 eV too high for each Sn atom, as our fit to measured intermetallics also finds, with a wide scatter. That changes its energy above the hull only where elemental Sn is a competing phase."], "values": {"mean_charges_e": {"Sr": 1.37, "Ca": 1.38, "Sn": -0.51}, "charges_of_unlike_sites_e": {"Sn1": -0.49, "Sn2": -0.45, "Sn3": -0.56}, "mean_basin_volumes_Å3": {"Sr": 21.6, "Ca": 16.2, "Sn": 35.5}}, "structure": {"cell": {"a": 17.251, "b": 6.391, "c": 6.312, "beta": 99.4}, "sites": [["Sr", "4i", 0.3282, 0, 0.1709], ["Ca", "2a", 0, 0, 0], ["Sn", "4i", 0.0869, 0, 0.5978], ["Sn", "4i", 0.4784, 0, 0.7512], ["Sn", "8j", 0.1694, 0.2556, 0.3173]], "relaxed_in": "r²SCAN", "starting_structure": "a calculated one from the Alexandria database"}, "ground_state": {"method": "r²SCAN", "program": "our DFT code", "energy_above_hull_meV_per_atom": 117, "magnetic_order": "none"}, "run_times": {"this_property": ["Our DFT code, r²SCAN single point with Bader charges (11 atoms, 324 k-points): 32 s on 16 vCPUs (Intel Xeon)."]}}